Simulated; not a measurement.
{"material": "amorphous Dy₀.₆Ga₀.₄O₁.₅ on Si", "family": "amorphous insulators on silicon, germanium and other cubic channels", "design": {"channel": "Si", "host": "Dy", "guest": "Ga", "share": 0.4, "nitrogen": 0}, "what": "one cell of amorphous Dy₀.₆Ga₀.₄O₁.₅", "formula": "Dy25Ga17O63", "method": "Quenched from the melt with the learned potential PET-MAD, which also gave the vibrations, and relaxed with its cell in r²SCAN (our DFT code). The gap with vibrations is from one snapshot, so its difference from the gap at rest is noisy. A gap is at Γ. It passes over one filled level for every 20 anions, and up to as many empty ones that are spread over fewer than ten atoms. The optical permittivity is from r²SCAN in VASP.", "check_against_measurements": {"summary": "This method failed its check, against internal photoemission from one group on 12 channels and photoemission from seven groups on silicon. Between channels, a change in the insulator's conduction edge over the channel's valence edge was 0.68 eV off (root mean square), where 0.5 was allowed and predicting no change gives 0.70. A change of insulator was 0.69 eV off for electrons, against 0.64, and 0.87 for holes, against 0.92. Without silica, both were about twice as far off as predicting no change. Against internal photoemission, the conduction edges of insulators other than silica lay 0.5 eV too low on silicon, on average, and 0.5 eV too high on germanium. Barriers for holes were 0.7 eV too high on average, and Al₂O₃'s and HfO₂'s on silicon 0.9 to 2.3 eV too high. Nine of the alloy channels weren't compared, SiGe among them. The channel's gap, which the barrier for electrons subtracts, is unchecked, as are the density, the permittivity and the bonds.", "properties": {}}, "known_limit": "Where our DFT code holds a lanthanide's 4f shell in the core, it uses pslibrary's PAW files with an added f projector. That projector was set by agreement with VASP, so a repeat in VASP isn't wholly independent.", "caveats": ["The learned potential treated Dy as Y. DFT has Dy with its 4f shell in the core, so the edges leave out any 4f levels.", "By our own rule, a cell is partly crystallised if its cations' strongest Bragg peak is over half a perfect crystal's. Glassy ones have 0.15 to 0.4 of it, and some lie between.", "The hybrid's gaps of these glasses can miss those of real films by about 2 eV either way. Silica's is 9.9 eV against a measured 8.9 (Afanas'ev and Stesmans, 2000)."], "quench_ps": 14.1, "partly_crystallised": false, "density_g_cm3": 7.363, "optical_permittivity_zz": 3.721, "gap_ev": {"r2scan": 3.611, "hse06": 4.649, "dielectric_dependent_pbe0": 5.564, "dielectric_dependent_pbe0_with_vibrations": 5.213}, "cations": {"Dy": {"anions_around": 6.8, "median_bond_angstrom": 2.319}, "Ga": {"anions_around": 4.353, "median_bond_angstrom": 1.875}}, "largest_force_left_ev_angstrom": 0.04, "structure_from_learned_potential": {"lattice_angstrom": [[11.289, 0.0, 0.0], [0.0, 11.289, 0.0], [0.0, 0.0, 11.289]], "sites_fractional": [["O", 0.6489, 0.2119, 0.5803], ["O", 0.6659, 0.3455, 0.9844], ["O", 0.0844, 0.18, 0.2831], ["O", 0.8838, 0.2807, 0.9303], ["O", 0.2176, 0.3239, 0.1492], ["O", 0.7437, 0.5921, 0.1079], ["Ga", 0.7087, 0.0816, 0.6579], ["Ga", 0.5186, 0.4446, 0.3941], ["Dy", 0.0313, 0.0254, 0.1797], ["O", 0.6169, 0.9501, 0.6911], ["Dy", 0.906, 0.0796, 0.9025], ["O", 0.4671, 0.8436, 0.2945], ["O", 0.6894, 0.444, 0.3977], ["Ga", 0.8248, 0.6206, 0.7611], ["Ga", 0.517, 0.3485, 0.9085], ["O", 0.9726, 0.6992, 0.7727], ["Dy", 0.8711, 0.7442, 0.0173], ["Ga", 0.7625, 0.9976, 0.2011], ["O", 0.4916, 0.5683, 0.2848], ["O", 0.2901, 0.8945, 0.4771], ["Dy", 0.3758, 0.4601, 0.15], ["Dy", 0.4287, 0.9586, 0.0974], ["Dy", 0.6928, 0.6157, 0.5136], ["O", 0.6505, 0.0523, 0.3018], ["O", 0.7699, 0.7298, 0.6454], ["O", 0.5357, 0.2215, 0.8039], ["Dy", 0.9305, 0.4164, 0.517], ["O", 0.0314, 0.9939, 0.7789], ["O", 0.067, 0.0324, 0.5034], ["O", 0.305, 0.4273, 0.351], ["Dy", 0.1521, 0.7012, 0.6829], ["O", 0.8789, 0.581, 0.4334], ["O", 0.4937, 0.7556, 0.7956], ["O", 0.2803, 0.8382, 0.0483], ["Ga", 0.4587, 0.0821, 0.8485], ["O", 0.258, 0.2125, 0.5275], ["Dy", 0.6838, 0.2366, 0.3802], ["O", 0.0972, 0.8727, 0.2891], ["O", 0.7518, 0.3137, 0.219], ["Dy", 0.1679, 0.9379, 0.9233], ["O", 0.3767, 0.0632, 0.7066], ["O", 0.3281, 0.074, 0.953], ["O", 0.5116, 0.5554, 0.0321], ["Ga", 0.1701, 0.5522, 0.9425], ["Dy", 0.4321, 0.558, 0.702], ["Dy", 0.613, 0.7155, 0.1973], ["Dy", 0.3903, 0.6896, 0.4174], ["O", 0.0283, 0.8675, 0.0461], ["O", 0.8379, 0.1022, 0.0963], ["O", 0.5331, 0.7723, 0.5248], ["Ga", 0.921, 0.082, 0.4518], ["O", 0.486, 0.2841, 0.3931], ["Dy", 0.2788, 0.2296, 0.3346], ["Ga", 0.6651, 0.5447, 0.964], ["O", 0.344, 0.0644, 0.253], ["O", 0.7606, 0.8498, 0.141], ["O", 0.9465, 0.3856, 0.12], ["O", 0.2304, 0.8694, 0.7435], ["O", 0.7142, 0.6934, 0.8847], ["O", 0.0368, 0.7921, 0.5369], ["O", 0.1101, 0.4068, 0.9092], ["O", 0.3838, 0.3399, 0.991], ["Dy", 0.4203, 0.8709, 0.652], ["Dy", 0.4562, 0.2122, 0.5982], ["O", 0.2657, 0.609, 0.8254], ["O", 0.8044, 0.9056, 0.8618], ["O", 0.949, 0.6734, 0.21], ["O", 0.8102, 0.9947, 0.5491], ["Ga", 0.0667, 0.3255, 0.2122], ["O", 0.3658, 0.3791, 0.6772], ["Dy", 0.8386, 0.4978, 0.2503], ["Ga", 0.3967, 0.9704, 0.3726], ["O", 0.1258, 0.4581, 0.5636], ["Ga", 0.1323, 0.89, 0.4453], ["O", 0.523, 0.8007, 0.0621], ["O", 0.8886, 0.9857, 0.318], ["O", 0.2634, 0.5903, 0.0748], ["Ga", 0.6392, 0.8535, 0.8421], ["Ga", 0.2157, 0.336, 0.6375], ["O", 0.029, 0.6068, 0.0018], ["O", 0.809, 0.1556, 0.7555], ["Dy", 0.1794, 0.0644, 0.6604], ["O", 0.8753, 0.2361, 0.4593], ["Dy", 0.2142, 0.245, 0.9546], ["O", 0.3187, 0.6779, 0.5965], ["O", 0.5815, 0.4717, 0.8148], ["O", 0.0866, 0.1033, 0.005], ["O", 0.5523, 0.9779, 0.9273], ["O", 0.0364, 0.4302, 0.3365], ["Dy", 0.4016, 0.7018, 0.9618], ["Dy", 0.9017, 0.868, 0.6897], ["Ga", 0.1706, 0.5045, 0.4004], ["Dy", 0.1324, 0.7223, 0.1604], ["O", 0.8086, 0.4801, 0.6566], ["Dy", 0.7443, 0.3367, 0.7876], ["Ga", 0.7938, 0.2705, 0.0725], ["O", 0.4858, 0.0305, 0.4926], ["O", 0.7198, 0.7536, 0.3697], ["O", 0.5069, 0.5363, 0.527], ["Ga", 0.959, 0.4388, 0.9632], ["Dy", 0.9153, 0.7653, 0.366], ["O", 0.162, 0.232, 0.7521], ["Dy", 0.6422, 0.9131, 0.4587], ["O", 0.8274, 0.5023, 0.887], ["O", 0.1999, 0.6542, 0.3463]]}, "structure_after_r2scan": {"lattice_angstrom": [[11.237, -0.303, -0.136], [-0.303, 11.116, 0.165], [-0.136, 0.165, 11.306]], "sites_fractional": [["O", 0.6495, 0.2326, 0.5843], ["O", 0.6652, 0.3466, 0.9828], ["O", 0.0711, 0.1695, 0.2891], ["O", 0.8768, 0.282, 0.9246], ["O", 0.2137, 0.3244, 0.1535], ["O", 0.7571, 0.5744, 0.1012], ["Ga", 0.7075, 0.0888, 0.6449], ["Ga", 0.514, 0.4407, 0.3969], ["Dy", 0.0183, 0.0181, 0.1726], ["O", 0.6097, 0.9648, 0.7049], ["Dy", 0.9137, 0.0872, 0.8879], ["O", 0.4402, 0.8525, 0.3176], ["O", 0.6828, 0.4327, 0.3915], ["Ga", 0.8294, 0.626, 0.7593], ["Ga", 0.5152, 0.3464, 0.9056], ["O", 0.9756, 0.714, 0.7799], ["Dy", 0.8854, 0.7309, 0.0112], ["Ga", 0.7518, 0.9856, 0.1792], ["O", 0.4954, 0.5667, 0.2855], ["O", 0.2744, 0.9413, 0.5013], ["Dy", 0.3802, 0.4613, 0.1505], ["Dy", 0.4391, 0.9689, 0.1219], ["Dy", 0.6986, 0.6048, 0.5135], ["O", 0.6226, 0.0338, 0.2545], ["O", 0.7747, 0.7303, 0.64], ["O", 0.5432, 0.222, 0.8062], ["Dy", 0.9266, 0.4075, 0.5228], ["O", 0.0396, 0.993, 0.7799], ["O", 0.0411, 0.0259, 0.5164], ["O", 0.3047, 0.435, 0.357], ["Dy", 0.154, 0.7044, 0.6879], ["O", 0.8797, 0.5709, 0.4311], ["O", 0.4974, 0.7573, 0.797], ["O", 0.2862, 0.8435, 0.0573], ["Ga", 0.4645, 0.0747, 0.8514], ["O", 0.2554, 0.2185, 0.5343], ["Dy", 0.6646, 0.2229, 0.376], ["O", 0.0903, 0.8755, 0.2939], ["O", 0.7415, 0.2956, 0.2155], ["Dy", 0.1748, 0.9412, 0.9286], ["O", 0.3826, 0.066, 0.7061], ["O", 0.3365, 0.0804, 0.9559], ["O", 0.521, 0.5689, 0.0362], ["Ga", 0.1789, 0.5519, 0.9465], ["Dy", 0.4355, 0.5706, 0.7064], ["Dy", 0.6305, 0.6888, 0.1849], ["Dy", 0.3947, 0.68, 0.4163], ["O", 0.0384, 0.8612, 0.0501], ["O", 0.8362, 0.0961, 0.0818], ["O", 0.5369, 0.7717, 0.5292], ["Ga", 0.9128, 0.0863, 0.4352], ["O", 0.4734, 0.2793, 0.3914], ["Dy", 0.27, 0.2328, 0.3408], ["Ga", 0.6683, 0.5411, 0.9581], ["O", 0.3385, 0.0764, 0.2595], ["O", 0.7797, 0.8352, 0.1338], ["O", 0.9418, 0.3749, 0.1189], ["O", 0.2372, 0.8695, 0.7523], ["O", 0.7183, 0.6979, 0.8853], ["O", 0.0356, 0.7854, 0.5374], ["O", 0.1103, 0.4055, 0.9091], ["O", 0.3884, 0.3462, 0.9949], ["Dy", 0.4266, 0.8755, 0.6506], ["Dy", 0.4571, 0.2241, 0.6054], ["O", 0.2731, 0.6121, 0.8282], ["O", 0.8101, 0.9163, 0.8478], ["O", 0.9546, 0.6623, 0.2098], ["O", 0.7882, 0.0005, 0.5328], ["Ga", 0.0622, 0.3187, 0.2139], ["O", 0.3679, 0.3819, 0.6929], ["Dy", 0.8407, 0.4797, 0.2524], ["Ga", 0.3875, 0.9865, 0.3865], ["O", 0.1245, 0.4543, 0.5671], ["Ga", 0.1236, 0.8991, 0.4494], ["O", 0.5209, 0.8052, 0.1001], ["O", 0.8692, 0.9816, 0.3114], ["O", 0.2725, 0.5951, 0.0791], ["Ga", 0.6469, 0.8598, 0.8402], ["Ga", 0.2163, 0.3369, 0.6457], ["O", 0.0397, 0.6015, 0.006], ["O", 0.8235, 0.1654, 0.7338], ["Dy", 0.1842, 0.0594, 0.6592], ["O", 0.8619, 0.2374, 0.4437], ["Dy", 0.2182, 0.2465, 0.9546], ["O", 0.319, 0.6875, 0.5944], ["O", 0.5824, 0.4773, 0.8147], ["O", 0.088, 0.1028, 0.0063], ["O", 0.5491, 0.9654, 0.9366], ["O", 0.0346, 0.4205, 0.3385], ["Dy", 0.4104, 0.7204, 0.9694], ["Dy", 0.9071, 0.8804, 0.6757], ["Ga", 0.1681, 0.5029, 0.4041], ["Dy", 0.1415, 0.7226, 0.1654], ["O", 0.809, 0.4812, 0.6545], ["Dy", 0.7395, 0.3342, 0.7829], ["Ga", 0.7895, 0.2638, 0.069], ["O", 0.5078, 0.0439, 0.4863], ["O", 0.7165, 0.7397, 0.3627], ["O", 0.5069, 0.5291, 0.5308], ["Ga", 0.9604, 0.4373, 0.9622], ["Dy", 0.9149, 0.7583, 0.3577], ["O", 0.164, 0.2252, 0.7588], ["Dy", 0.6346, 0.9041, 0.4278], ["O", 0.8323, 0.5075, 0.8835], ["O", 0.2001, 0.657, 0.3508]]}, "run_times": ["r²SCAN and HSE06 on the channel's crystal in our DFT code (8 atoms): 26 s on 16 vCPUs (Intel Xeon).", "melt, quench and vibrations of the glass with PET-MAD, 6 runs (105 atoms): 1,174 to 2,427 s each on 4 vCPUs (AMD EPYC, Intel Xeon).", "r²SCAN relaxation of the glass in our DFT code, 6 runs (105 atoms): 135 to 325 s each on 16 vCPUs (AMD EPYC, Intel Xeon).", "levels of the glass in our DFT code, once with HSE06 and twice with dielectric-dependent PBE0, 6 runs (105 atoms): 336 to 485 s each on 16 vCPUs (AMD EPYC, Intel Xeon).", "melt and quench of the insulator on the channel with PET-MAD, 10 runs (224 atoms): 1,111 to 2,996 s each on 16 vCPUs (AMD EPYC).", "r²SCAN relaxation of the stack in our DFT code, 10 runs (224 atoms): 106 to 343 s each on 16 vCPUs (AMD EPYC, Intel Xeon)."]}